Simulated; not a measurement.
{"formula": "InGaAs2", "space_group": "I-42d", "property": "point defect", "of": {"defect": "As on Ga's site"}, "method": {"name": "r²SCAN+rVV10 supercell at one k-point, searched from several starting structures in PBEsol, corrected for its size, and set against HSE06's band edges", "program": "VASP 6.6.1, with our DFT code for the band edges and the permittivity, and pydefect 0.10.1 for the correction", "known_error": "This sort of defect wasn't checked systematically, but donors' levels deeper than 0.1 eV were 0.4 eV from measured ones on average, and anion vacancies' 0.6 eV; formation energies were 0.5 eV off for Schottky and Frenkel pairs, nearly all in halides, and a like calculation of neutral oxygen vacancies was 0.8 eV off."}, "notes": ["Charges from +2 to 0 were calculated, in a supercell of 48 atoms whose images lie 11.0 Å apart. There, at one mean-value k-point, away from Γ, VASP relaxed seven defect structures with PBEsol, and then, with r²SCAN+rVV10, the best at each charge that the defect held. A relaxation stops, often at its first step in the second functional, once it is predicted to gain under 4 meV more in the first or 8 meV in the second, and that gain is counted. One that runs out of steps may have up to 50 meV left. The size correction (after Kumagai and Oba) uses a static permittivity of 13.8 to 13.9 by axis, from our DFT code's perturbation theory with r²SCAN. That functional gives this crystal a direct gap of only 0.53 eV, so the permittivity is a rough one, from a coarse k-mesh that avoids the points of high symmetry.", "Only the nearest neighbours are listed, so longer bonds may be left out."], "caution": "Some of these results are doubtful; see the notes after them.", "values": {"host_band_gap_eV": 0.86, "stable_charges": [2, 1, 0], "further_charges_may_be_stable": true, "transition_levels": [{"charges": "+2/+1", "above_valence_band_eV": 0.35, "below_conduction_band_eV": 0.51}, {"charges": "+1/0", "above_valence_band_eV": 0.73, "below_conduction_band_eV": 0.13}], "formation_energy_with_fermi_level_at_valence_band_top_eV": {"+2": 0.45, "+1": 0.8, "0": 1.54}, "formation_energy_with_fermi_level_in_mid_gap_eV": 1.23, "growth_for_these_energies": {"favours_the_defect": "most", "chemical_potentials_from_elements_at_0_K_eV": {"As": 0.0, "Ga": -0.88}, "in_equilibrium_with": ["the phases into which the crystal would decompose, in its place", "elemental As", "solid InAs from the Materials Project"]}, "opposite_growth": {"chemical_potentials_from_elements_at_0_K_eV": {"As": -0.72, "Ga": -0.16}, "in_equilibrium_with": ["the phases into which the crystal would decompose, in its place", "elemental In", "solid GaAs from the Materials Project"], "adds_to_formation_energy_eV": 1.44}, "unpaired_electrons": {"+2": 0, "+1": 1, "0": 0}, "capture_of_a_carrier": {"charge_before": 2, "captures": "electron", "zero_phonon_line_eV": 0.51, "relaxation_energy_eV": 0.17, "mean_phonon_energy_meV": 22, "huang_rhys_factor": 7.8, "classical_barrier_to_nonradiative_capture_eV": 0.17, "emission_peak_if_radiative_eV": 0.34, "emission_width_at_300_K_eV": 0.23}}, "structure": {"cell": {"a": 5.875, "c": 11.654}, "sites": [["In", "4a", 0, 0, 0], ["Ga", "4b", 0, 0, 0.5], ["As", "8d", 0.2757, 0.25, 0.125]], "relaxed_in": "r²SCAN+rVV10", "starting_structure": "a calculated one from the Alexandria database"}, "ground_state": {"method": "r²SCAN+rVV10", "program": "our DFT code", "energy_above_hull_meV_per_atom": 8, "magnetic_order": "none"}, "notes_on_the_results": {"notes": ["Aligned by the mean electrostatic potential, HSE06's valence-band top lies 0.15 eV below r²SCAN+rVV10's, and its conduction-band bottom 0.21 eV above r²SCAN+rVV10's, whose gap is 0.50 eV with the supercell's settings. Unless it is said below, a deep level stays put while those edges move, so its depth changes by that edge's shift.", "At a charge of +2, it has 4 As at 2.47 Å, where Ga had 4 As at 2.45 Å. At a charge of +1, with one unpaired electron and 75% of the atoms' spin on five As, it has 4 As at 2.53 Å, where Ga had 4 As at 2.45 Å. At a charge of 0, it has 4 As at 2.56 to 2.60 Å, where Ga had 4 As at 2.45 Å.", "These energies put the crystal 8 meV per atom above its competing phases of other formulas, which is within the functional's error, so it is taken as level with them, which narrows the chemical potentials' range or fixes them.", "At a charge of +2 the defect can capture an electron from the conduction-band bottom, which frees 0.51 eV. The atoms then move, by 2.0 amu^½ Å in mass-weighted distance, and give 0.17 eV to phonons, so the emission peaks at 0.34 eV. Of that relaxation, 0.03 eV is the correction for the cell's size, mostly for the ions' polarisation beyond it. The motion and its forces are only those within the cell. By the forces that set off that motion, the phonons' mean energy is 22 meV, and so the Huang–Rhys factor is 7.8. That makes the band 0.14 eV wide at half its height in the cold, and 0.23 eV at 300 K. The two states' parabolas cross 0.17 eV up, which is the classical barrier to capture without light. Any error in HSE06's gap passes into these energies. Stiff modes rule the phonons' mean energy, so the Huang–Rhys factor is a lower bound. In our tests in GaN, this method's emission peaks were 0.15 to 0.9 eV too low.", "No run was made at a negative charge, since the search stops where PBEsol shows no level of the defect's own for more electrons, so such a state isn't ruled out.", "The remaining notes are on the crystal's structure and ground state.", "Only estimates put some other structures of this formula higher, so one may still be lower. They rest partly on a stored DFT result in our DFT code's r²SCAN, shifted by a fit to the scale of our DFT code's r²SCAN+rVV10, and partly on a structure that a learned potential relaxed, and DFT didn't.", "At its size, the gap in r²SCAN+rVV10 is typically 20 to 40% too narrow, by our tests, and can be under half the real one."]}, "run_times": {"this_property": ["Our DFT code, r²SCAN single point, 2 runs (8 atoms): 7 s (75 k-points) and 13 s (200 k-points) on 4 vCPUs (AMD EPYC).", "Our DFT code, r²SCAN single point with band energies, 3 runs (8 atoms): from 10 s (5×5×5 k-mesh, bands at 4 k-points) to 21 s (147 k-points, bands at 70 k-points) on 4 vCPUs (AMD EPYC), summing to 42 s.", "Our DFT code, HSE06 single point (8 atoms, 75 k-points): 31 s on 16 vCPUs (AMD EPYC).", "Our DFT code, r²SCAN DFPT permittivity and Born charges with their ground state (8 atoms, 75 k-points): 9.6 min on 4 vCPUs (AMD EPYC).", "Our DFT code, r²SCAN DFPT Γ-point phonons with their ground state (8 atoms, 75 k-points): 8.4 min on 16 vCPUs (AMD EPYC).", "pydefect, finite-size charge corrections, 8 runs: 2 to 4 s each on 4 vCPUs (AMD EPYC), summing to 21 s.", "Its runs, timed or not, include those on the perfect crystal, and any on an element, but not those behind its hull of competing phases."]}}